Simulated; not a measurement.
{"formula": "Gd3MnB7", "space_group": "Cmcm", "property": "relaxed structure and formation energy", "method": {"name": "r²SCAN", "program": "dft", "known_error": "On magnetic metals in our tests, it missed measured formation enthalpies by 0.08 eV per atom and volumes by 2% on average. Its competing phases and elements may have used one too. Put on one zero, their energies agreed within 0.13 meV per atom in nine of ten, but about one magnetic run in fifty ended in another state."}, "notes": ["A learned potential took the relaxation's first steps, and DFT finished it. No distortion of lower symmetry was looked for, except any that an order of spins or orbitals brings, so the crystal may be unstable against one.", "The hull is built from a list of measured and predicted phases of these elements, in the same method. Most of those were relaxed by a learned potential and then loosely by DFT, which in a few left the potential's cell as it was.", "In our tests the cohesive energies of 22 transition metals missed by 0.4 eV per atom on average, and a compound carries its elements' errors in proportion.", "The states at the Fermi level are averaged over about 0.1 eV.", "A label such as Gd1 counts that element's sites, in the structure's order.", "Our list of phases has no other structure of this formula, so none was compared.", "r²SCAN can give a metal moments that are too large, or that the real one lacks, and can choose the wrong order."], "structure": {"cell": {"a": 3.424, "b": 16.007, "c": 9.43}, "sites": [["Gd", "4c", 0, 0.244, 0.25], ["Gd", "8f", 0, 0.1049, 0.5621], ["Mn", "4c", 0, 0.0554, 0.25], ["B", "4c", 0, 0.4633, 0.25], ["B", "8f", 0, 0.2733, 0.5301], ["B", "8f", 0, 0.3689, 0.6527], ["B", "8f", 0, 0.4769, 0.5989]], "relaxed_in": "r²SCAN", "before_relaxation": {"source": "a calculated one from the Materials Project", "space_group": "Cmcm", "cell": {"a": 3.448, "b": 15.909, "c": 9.371}, "sites": [["Gd", "4c", 0, 0.2415, 0.25], ["Gd", "8f", 0, 0.1042, 0.5614], ["Mn", "4c", 0, 0.0541, 0.25], ["B", "4c", 0, 0.4622, 0.25], ["B", "8f", 0, 0.2729, 0.531], ["B", "8f", 0, 0.37, 0.6531], ["B", "8f", 0, 0.4772, 0.5987]]}}, "values": {"formation_energy_eV_per_atom": -0.56, "energy_above_hull_meV_per_atom": 13, "cohesive_energy_eV_per_atom": 5.89, "band_gap_eV": 0.0, "states_at_fermi_level_per_eV_per_atom": 0.26, "unenhanced_sommerfeld_coefficient_mJ_per_K2_per_mol_of_atoms": 0.61, "density_g_per_cm3": 7.74, "volume_Å3_per_atom": 11.75, "magnetic_order": "ferrimagnetic", "kind_of_order_is_decided_in_this_method": true, "net_moment_μB_per_formula_unit": 20.71, "dimensions_of_bonding": 3, "is_polar": false, "nearest_neighbours_Å": {"B–B": 1.72, "Mn–B": 2.26, "Gd–B": 2.64}, "neighbours": {"Gd1": "10 B (4 at 2.65, 2 at 2.68 and 4 at 2.70 Å), 1 Mn at 3.02 Å and 8 Gd (2 at 3.42, 4 at 3.45 and 2 at 3.69 Å) [1 more B at 3.51 Å]", "Gd2": "11 B at 2.64 to 2.74 Å, 2 Mn at 3.05 and 3.12 Å and 7 Gd at 3.42 to 3.69 Å", "Mn": "10 B (2 at 2.26 and 8 at 2.29 Å) and 5 Gd (1 at 3.02, 2 at 3.05 and 2 at 3.12 Å)", "B1": "2 B at 1.72 Å (112° apart), 2 Mn at 2.26 Å and 4 Gd at 2.70 Å", "B2": "3 B (1 at 1.92 and 2 at 1.95 Å) and 6 Gd at 2.68 to 2.74 Å", "B3 and B4": "3 B at 1.72 to 2.01 Å, 2 Mn at 2.29 Å and 4 Gd at 2.64 to 2.69 Å"}, "shortest_distances_of_other_pairs_Å": {"Mn–Mn": 3.42}, "lowest_mixture_of_other_formulas": [{"formula": "GdMnB4", "space_group": "Pbam", "share_of_atoms": 0.545, "formation_energy_eV_per_atom": -0.614, "structure_is_from": "the Materials Project"}, {"formula": "Gd2B5", "space_group": "P2_1/c", "share_of_atoms": 0.382, "formation_energy_eV_per_atom": -0.624, "structure_is_from": "the Materials Project"}, {"formula": "Gd", "share_of_atoms": 0.073}], "energy_above_that_mixture_meV_per_atom": 13}, "notes_on_the_results": {"notes": ["The formation energy is relative to ferromagnetic hcp Gd, antiferromagnetic δ-Mn (lower in r²SCAN than its usual form) and α-rhombohedral B.", "The relaxed crystal is itself among the listed phases, one from the Materials Project, and the Materials Project or the COD lists a sample in its space group."]}, "run_times": {"relaxation_and_ground_state": ["The learned potential PET-OMat, first guess at the structure, which DFT may not use (22 atoms): 10 s on 4 vCPUs (AMD EPYC).", "r²SCAN single point (22 atoms, 40 k-points, spin-polarised): 21 s on 4 vCPUs (AMD EPYC).", "r²SCAN single point, 70 runs (spin-polarised): from 14 s to 97 s (both of those: 22 atoms, 240 k-points, light settings) on 16 vCPUs, summing to 47 min.", "r²SCAN relaxation, 5 runs (spin-polarised): from 30 s (22 atoms, 192 k-points, 5 steps) to 75 s (44 atoms, 80 k-points, 6 steps) on 16 vCPUs (AMD EPYC), summing to 3.5 min.", "r²SCAN single point (44 atoms, 120 k-points, spin-polarised, light settings): 5.9 min on 32 vCPUs (AMD EPYC).", "r²SCAN single point with band energies (22 atoms, 432 k-points, bands at 175 k-points, spin-polarised): 59 s on 16 vCPUs (AMD EPYC).", "Together these used 17 vCPU-hours."]}}